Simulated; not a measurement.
{"formula": "YZnGa", "space_group": "P6_3/mmc", "property": "Bader charges", "method": {"name": "r²SCAN, with Bader's analysis of the density", "program": "our DFT code", "known_error": "In our tests on over 100 crystals, our DFT code's and VASP's mean charges of an element differed by 0.01 e in the median, and by about 0.3 e at most, in perchlorates, where our DFT code's match a calculation with all the electrons."}, "notes": ["A Bader charge is not an oxidation state: in a salt it's usually smaller, and in an alloy it also counts how the atoms share the space.", "Our own script averages the atoms' charges, and gives any maximum of the density on a bond between two like atoms of a non-metal or metalloid to those atoms.", "Electrons between the atoms, as in an electride, count as an atom's unless the density has a maximum there.", "The remaining notes are on the crystal's structure and ground state.", "A real form can lie above another if it is made at high pressure or temperature. DFT can also misrank two forms, as r²SCAN puts rutile above anatase, and hcp Co above bcc."], "caution": "The crystal's structure or ground state is in some doubt; see the notes after the results.", "structure": {"cell": {"a": 4.351, "c": 7.348}, "sites": [["Y", "2a", 0, 0, 0], ["Zn", "2c", "1/3", "2/3", 0.25], ["Ga", "2d", "1/3", "2/3", 0.75]], "relaxed_in": "r²SCAN", "starting_structure": "a calculated one from the Materials Project"}, "values": {"mean_charges_e": {"Y": 1.62, "Zn": -0.57, "Ga": -1.05}, "mean_basin_volumes_Å3": {"Y": 16.4, "Zn": 19.7, "Ga": 24.2}}, "ground_state": {"method": "r²SCAN", "program": "our DFT code", "energy_above_hull_meV_per_atom": 24, "magnetic_order": "none"}, "notes_on_the_results": {"notes": ["The remaining notes are on the crystal's structure and ground state.", "The crystal lies 24 meV per atom above another structure of this formula, one built by analogy with a form of ErZnGa, in space group P6_3mc."]}, "run_times": {"this_property": ["Our DFT code, r²SCAN single point with Bader charges (6 atoms, 1,008 k-points): 8 s on 4 vCPUs (AMD EPYC)."]}}